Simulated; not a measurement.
{"formula": "C6H16Br4Cu2N2", "space_group": "P2_1/c", "property": "orbital make-up of the electronic states", "method": {"name": "r²SCAN+rVV10, with Löwdin's projections of the states", "program": "our DFT code", "known_error": "In our tests on 61 crystals, our DFT code and VASP agreed within 0.05 eV on a centre and 1 point on a share nine times in ten, but another choice of orbitals often changes a share by 10 to 60% of itself, and typically moves a centre by 0.1 eV, or by 0.3 for an early metal's d and 0.7 for a metal's p."}, "notes": ["Our DFT code projects the states on free atoms' orbitals, made orthogonal by Löwdin's method, and our own script averages over energy, so counts and shares are approximate.", "A shell's centre is the mean energy of the middle 80% of its filled states, over all its element's atoms, and its marks are the means around their 10% and 90% points. Its count includes its share of the bonds, so a formally empty shell has one too.", "Energies are from the valence-band top, and states are counted down to −12 eV. A shell may have gaps between its marks, so its centre is a mean and needn't be a level. Weight in a distant band can pull a mark far out, and the centre too.", "The shares of the highest filled and the lowest empty state are means over any states that are degenerate with them. Those within 0.3 eV can differ, since a flatter band nearby can outweigh that state.", "These states are calculated without spin–orbit coupling, which would split Br 4p.", "The remaining notes are on the crystal's structure and ground state.", "r²SCAN binds monovalent Cu in halides too weakly against divalent Cu and the metal, by 0.3 to 0.5 eV for each Cu atom in our tests against measurement. So it makes the real CuCl, CuBr and CuI unstable, and halides with less Cu too stable.", "r²SCAN+rVV10 puts Cu's and Ag's filled d levels too high, so such a compound's gap is typically 0.6 to 1.1 eV too narrow, and can close."], "caution": "Some of these results are doubtful; see the notes after them.", "values": {"filled_shells": {"N 2p": {"electrons_per_atom": 2.9, "centre_eV": -9.04, "lower_mark_eV": -11.0, "upper_mark_eV": -5.2}, "H 1s": {"electrons_per_atom": 0.6, "centre_eV": -6.77, "lower_mark_eV": -10.1, "upper_mark_eV": -5.1}, "Cu 3d": {"electrons_per_atom": 9.9, "centre_eV": -0.83, "lower_mark_eV": -2.7, "upper_mark_eV": -0.2}, "C 2p": {"electrons_per_atom": 2.7, "centre_eV": -6.7, "lower_mark_eV": -9.4, "upper_mark_eV": -5.1}, "Br 4p": {"electrons_per_atom": 5.6, "centre_eV": -3.38, "lower_mark_eV": -4.8, "upper_mark_eV": -1.4}}, "shares_within_0.3_eV_of_the_valence_band_top_percent": {"Cu 3d": 74, "Br 4p": 23, "the rest": 2}, "shares_within_0.3_eV_of_the_conduction_band_bottom_percent": {"Br 4p": 12, "H 1s": 8, "C 2p": 4, "Cu 3d": 1, "N 2p": 1, "the rest": 75}, "shares_of_the_highest_filled_state_percent": {"Cu 3d": 77, "Br 4p": 22, "the rest": 1}, "shares_of_the_lowest_empty_state_percent": {"Br 4p": 11, "H 1s": 8, "C 2p": 4, "Cu 3d": 1, "N 2p": 1, "the rest": 75}}, "structure": {"cell": {"a": 8, "b": 7.673, "c": 11.877, "beta": 117.08}, "sites": [["N", "4e", 0.1717, 0.0918, 0.0377], ["H", "4e", 0.0127, 0.5996, 0.6546], ["H", "4e", 0.0571, 0.7481, 0.4871], ["H", "4e", 0.1089, 0.2109, 0.173], ["H", "4e", 0.1666, 0.6109, 0.2813], ["H", "4e", 0.2422, 0.2003, 0.0295], ["H", "4e", 0.2706, 0.0091, 0.1041], ["H", "4e", 0.3124, 0.0601, 0.8716], ["H", "4e", 0.3254, 0.6484, 0.4413], ["Cu", "4e", 0.4986, 0.5164, 0.1148], ["C", "4e", 0.0324, 0.1505, 0.0803], ["C", "4e", 0.0812, 0.0025, 0.9116], ["C", "4e", 0.231, 0.5523, 0.375], ["Br", "4e", 0.2198, 0.0418, 0.4166], ["Br", "4e", 0.4543, 0.7186, 0.7242]], "relaxed_in": "r²SCAN+rVV10", "starting_structure": "a measured one from the Crystallography Open Database"}, "ground_state": {"method": "r²SCAN+rVV10", "program": "our DFT code", "energy_above_hull_meV_per_atom": 77, "magnetic_order": "none"}, "notes_on_the_results": {"notes": ["What a shell has below the lowest energy that is counted, as in the 2s bands of N, O and F, is left out, so its count can be short. That limit may run through a band here, so the marks and centres of N 2p and H 1s may depend on it.", "The rest of the states lies in shells that aren't named, such as most elements' outer s, or in no orbital, as between the atoms. At the conduction-band bottom it is so large that the named shells are a poor description. Most metals' empty p shells aren't projected on, so their neighbours' counts and shares take in part of that weight."]}, "run_times": {"this_property": ["Our DFT code, r²SCAN+rVV10 single point with density of states (60 atoms, 48 k-points, 336-point k-mesh for the density of states): 2.0 min on 16 vCPUs (AMD EPYC)."]}}